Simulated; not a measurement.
{"formula": "Al3TiN4", "space_group": "Pm-3m", "property": "phonon-limited electrical resistivity", "method": {"name": "An attempt at harmonic phonons and their coupling to the electrons by linear response in r²SCAN, without spin–orbit coupling, and then at the Boltzmann equation, whose result our own script scales to the converged plasma energy", "program": "dft", "known_error": "In our tests it gave 0.35 to 1.6 times the measured resistivities of 37 compounds, and typically 0.85 times."}, "notes": ["The resistivity is the ordered model's. Scattering by disorder is left out, and can far outweigh the phonons', so the disordered alloy's may be many times higher.", "The DFT code relaxed the crystal again in r²SCAN, where its volume is the same. Linear response gave its harmonic phonons and their coupling to the electrons, on a mesh that stands for a supercell 12 Å wide. The electrons' smearing of 0.4 eV, with which the phonons were calculated, can hide a weak charge-density wave."], "caution": "Some of these results are doubtful; see the notes after them.", "values": {"resistivity_300K_microohm_cm": null}, "structure": {"cell": {"a": 4.109}, "sites": [["Al", "3c", 0, 0.5, 0.5], ["Ti", "1a", 0, 0, 0], ["N", "1b", 0.5, 0.5, 0.5], ["N", "3d", 0.5, 0, 0]], "relaxed_in": "r²SCAN", "starting_structure": "an ordered model of a disordered alloy, made by putting other elements into a structure from the Materials Project or the Crystallography Open Database and relaxing it with the learned potential PET-OMat"}, "ground_state": {"method": "r²SCAN", "program": "dft", "energy_above_hull_meV_per_atom": 293, "magnetic_order": "ferromagnetic", "kind_of_order_is_decided_in_this_method": false}, "notes_on_the_results": {"notes": ["No value is given. The ground state has moments, which a run in PBEsol didn't keep, and this calculation is of the crystal without them.", "The run's numbers follow all the same. They may be far off.", "By the Boltzmann equation, phonons give a perfect crystal 8.77 μΩ cm at 300 K.", "Carriers, in r²SCAN: a plasma energy of 4.60 eV, 0.17 states per eV per atom at the Fermi level, and a root mean square speed of 0.65 × 10⁶ m/s.", "Scattering: λ = 0.17, and λ_tr = 0.23 with each collision counted by how much it turns the current. Half of λ_tr comes from phonons under 52.0 meV. The lifetime, by Drude's formula, is 26.4 fs.", "In μΩ cm, the resistivity is 1207 λ_tr over the square of the plasma energy in eV, times 0.71 for how fully 300 K excites the phonons, and times 0.94 for the rest: the current favours the states that scatter least, and the bands change within kT of the Fermi level. With only the temperature and the phonons' excitation changed, as in Ziman's formula, it rises by 0.532% per K at 300 K, and falls to 0.3 μΩ cm at 77 K, where that formula errs high. Half of the resistivity at 77 K comes from phonons under 29.2 meV.", "The mean free path, weighted by the current, is 18.2 nm. A square wire 8 nm wide along an edge of the cubic cell would have 16.9 μΩ cm, if its walls scatter every electron diffusely. Wires in other directions may differ: in our two tests on cubic metals, they gave up to 7% more in NiAl, and about twice as much in ReO₃.", "By Drude's formula, the resistivity is scaled from the plasma energy on the Fermi surface's mesh to the converged one. The mean free path isn't scaled, and its change with the mesh isn't given. With an eighth of the points on the mesh for the Fermi surface, the resistivity comes out 5% lower, and the wire's differs by 5%. The full mesh's density of states is within 3% of the converged one. The phonons' own mesh wasn't refined. The phonons were calculated directly at none of the wavevectors that would double the primitive cell, so an instability there could be missed.", "The remaining notes are on the crystal's structure and ground state.", "The magnetic order is undecided, since the lowest states are too close to rank with confidence. DFT often gives a metal weak moments that the real one lacks, so this one's may not be real."]}, "run_times": {"this_property": ["r²SCAN single point, 2 runs (8 atoms): 5 s (128 k-points) and 5 s (1,372 k-points) on 4 vCPUs (AMD EPYC).", "r²SCAN relaxation (8 atoms, 9×9×9 k-mesh, 4 steps): 4 s on 4 vCPUs (AMD EPYC).", "r²SCAN DFPT electron–phonon coupling with its ground state, Boltzmann resistivity and Eliashberg equations (8 atoms, 9×9×9 k-mesh, 3×3×3 q-mesh, 24×24×24 fine k- and q-mesh): 17 min on 16 vCPUs (AMD EPYC).", "Together these used 4.7 vCPU-hours."]}}